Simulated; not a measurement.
{"formula": "Ba3MgSi2", "space_group": "Ibam", "property": "lattice thermal conductivity", "of": {"temperature_K": 600}, "method": {"name": "the phonons' Boltzmann equation with three-phonon, four-phonon and isotope scattering, and wave-like tunnelling between branches, on forces from r²SCAN", "program": "The DFT code, phono3py 4.13 and FourPhonon 1.3, with our own scripts for the force constants", "known_error": "In our test of r²SCAN near 300 K on 7 crystals with such strongly damped phonons, it was typically a factor of 1.4 from the measured value, and mostly too low."}, "notes": ["Ba and Mg are ordered here on sites with like surroundings, over which a real sample may mix them at random. The conductivity is the ordered model's. Scattering by disorder is left out, so the disordered alloy's may be several times lower, above all where it mixes unlike masses.", "The conductivity is a mean over directions, for the perfect lattice as it is at 0 K, whether or not that survives to this temperature.", "The force constants were fitted to the forces in 118 randomly displaced supercells, without the long-range forces of Born charges, for which the crystal's gap in r²SCAN is too narrow.", "The strongest bonds set the cubic forces' share, which says little of a loosely held atom.", "The carriers' medians are weighted by the heat that each mode carries, and that of the free path needn't be the product of the other two. These medians follow whichever modes still carry the heat, so more scattering can raise them.", "Branches are counted from the lowest at each wavevector.", "The phonons' mesh has 810 wavevectors, and a listed mode's share of the heat is that of all its equivalent wavevectors together. The modes nearest Γ also stand for the longer waves that the mesh misses, so their shares, and those of the lowest frequencies, depend on the mesh. The four-phonon rates are sampled at random, so the lifetime and share of a mode that is scattered mostly that way can be far off.", "Tunnelling between branches is in the conductivity, and is left out of the shares of the heat and of the medians.", "An element's sites are numbered in the order in which the structure lists them.", "Wavevectors q are in the reciprocal axes of the conventional cell."], "caution": "Some of these results are doubtful; see the notes after them.", "structure": {"cell": {"a": 7.806, "b": 15.335, "c": 6.966}, "sites": [["Ba", "4a", 0, 0, 0.25], ["Ba", "8j", 0.1877, 0.3197, 0], ["Mg", "4b", 0.5, 0, 0.25], ["Si", "8j", 0.207, 0.6067, 0]], "relaxed_in": "r²SCAN", "starting_structure": "a calculated one from the Alexandria database"}, "values": {"conductivity_W_per_m_K": 0.76, "conductivity_by_axis_W_per_m_K": {"a": 0.7, "b": 0.72, "c": 0.85}, "isotopically_pure_conductivity_W_per_m_K": 0.76, "conductivity_in_100_nm_grains_W_per_m_K": 0.64, "conductivity_by_axis_within_one_100_nm_grain_W_per_m_K": {"a": 0.58, "b": 0.57, "c": 0.76}, "frequency_below_which_heat_is_carried_in_100_nm_grains_cm-1": {"50%": 37, "90%": 84}, "percent_of_heat_by_the_lowest_three_branches_in_100_nm_grains": 62, "lattice_thermal_diffusivity_mm2_per_s": 0.64, "isochoric_heat_capacity_MJ_per_m3_K": 1.18, "heat_carriers": {"median_free_path_nm": 12, "median_speed_km_per_s": 1.7, "median_lifetime_ps": 6.7, "percent_of_heat_capacity_that_carries_half_the_heat": 1.0}, "frequency_below_which_heat_is_carried_cm-1": {"50%": 32, "90%": 78}, "percent_of_heat_by_frequency_cm-1": {"0 to 20": 27, "20 to 40": 37, "40 to 60": 16, "60 to 80": 11, "80 to 100": 4, "100 to 120": 0, "120 to 140": 1, "over 140": 5}, "percent_of_heat_by_branch": {"1": 22, "2": 21, "3": 26, "4": 2, "5": 3, "6": 3, "7 to 36": 24}, "modes_that_carry_the_most_heat": [{"branch": 3, "at": "q = (0, 1/5, 0)", "equivalent_wavevectors": 2, "frequency_cm-1": 15, "speed_km_per_s": 3.3, "lifetime_ps": 58, "percent_of_heat": 4.0}, {"branch": 3, "at": "q = (1/9, 0, 0)", "equivalent_wavevectors": 2, "frequency_cm-1": 15, "speed_km_per_s": 3.1, "lifetime_ps": 41, "percent_of_heat": 2.8}, {"branch": 3, "at": "q = (1/9, 1/5, 1/9)", "equivalent_wavevectors": 8, "frequency_cm-1": 29, "speed_km_per_s": 3.1, "lifetime_ps": 9.3, "percent_of_heat": 2.1}, {"branch": 3, "at": "q = (1/9, 1/5, 0)", "equivalent_wavevectors": 4, "frequency_cm-1": 23, "speed_km_per_s": 3.4, "lifetime_ps": 14, "percent_of_heat": 1.9}, {"branch": 2, "at": "q = (0, 1/5, 0)", "equivalent_wavevectors": 2, "frequency_cm-1": 10, "speed_km_per_s": 2.2, "lifetime_ps": 51, "percent_of_heat": 1.6}, {"branch": 1, "at": "q = (1/9, 1/5, 0)", "equivalent_wavevectors": 4, "frequency_cm-1": 10, "speed_km_per_s": 1.5, "lifetime_ps": 53, "percent_of_heat": 1.5}, {"branch": 3, "at": "q = (0, 1/5, 1/9)", "equivalent_wavevectors": 4, "frequency_cm-1": 24, "speed_km_per_s": 3.3, "lifetime_ps": 11, "percent_of_heat": 1.5}, {"branch": 3, "at": "q = (1/9, 0, 1/9)", "equivalent_wavevectors": 4, "frequency_cm-1": 24, "speed_km_per_s": 3.1, "lifetime_ps": 11, "percent_of_heat": 1.4}], "heat_capacity_weighted_anharmonic_linewidth_percent_of_frequency": 5.1, "cubic_forces_at_classical_thermal_displacements_percent_of_harmonic": 29, "four_phonon_percent_of_heat_carrying_phonons_scattering": 15, "tunnelling_percent_of_conductivity": 18}, "ground_state": {"method": "r²SCAN", "program": "dft", "energy_above_hull_meV_per_atom": 77, "magnetic_order": "none"}, "notes_on_the_results": {"notes": ["The conductivity would be 17% higher without four-phonon scattering, and 1% lower in the relaxation-time approximation.", "Our own correction for the longest sound waves, which phono3py's mesh samples poorly, gives 9% of the conductivity.", "The grains' walls are taken to scatter every phonon. The conductivity in grains includes 0.14 W/(m K) of tunnelling, which was calculated again with the walls' scattering added to the modes' widths. The values by axis within one grain include tunnelling.", "Tunnelling isn't calculated again for the mean values without four-phonon scattering and with one isotope of each element, but is held at 0.14 W/(m K).", "By the fitted force constants, the lowest optical mode at Γ is 46 cm⁻¹, moving the atoms mostly along b, with 84% of its kinetic energy on Ba (84% on Ba2) and 10% on Si; and the lowest mode of the waves that double the cell, at q = (1/2, 1/2, 0), is 26 cm⁻¹, with 94% of its kinetic energy on Ba (57% on Ba2 and 37% on Ba1). Under 40 cm⁻¹ the fit can be off by tens of cm⁻¹, and can hide a weak instability. A mode can be low because its atoms are heavy, so these shares needn't show which atom is held most loosely.", "At 600 K its phonons are strongly damped. Heat then also shifts their frequencies, which is left out, and can change the value by a third or more.", "A separate calculation of its harmonic spectrum, by frozen waves, found no imaginary mode at its own wavevectors.", "The remaining notes are on the crystal's structure and ground state.", "In r²SCAN, a gap as narrow as this crystal's is often half the real one, or less."]}, "run_times": {"this_property": ["Drawing of randomly displaced supercells: 1 s on 4 vCPUs (AMD EPYC).", "r²SCAN single point, 122 runs: from 15 s (36 atoms, 18 k-points) to 2.1 min (60 atoms, 40 k-points) on 16 vCPUs, summing to 83 min.", "phono3py and FourPhonon, phonon Boltzmann transport with three-phonon scattering and randomly sampled four-phonon processes, after a fit of force constants to given forces (12 atoms, 810 three-phonon q-points): 4.0 min on 16 vCPUs (AMD EPYC).", "Together these used 23 vCPU-hours."]}}